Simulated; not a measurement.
{"material": "C2/m NbSb₂(10-1) on P6₃/mmc Hf(0001)", "family": "joints between two conductors", "design": {"substrate": "Hf", "film": "NbSb2", "fit": 1}, "method": "One abrupt interface between two stoichiometric slabs in vacuum, at 0 K, with the film strained to the substrate. Indices are on the axes of each space group's standard setting. Each crystal was relaxed beforehand in r²SCAN+rVV10 in VASP. The learned potential PET-MAD ranked its faces and endings, and with D3 chose the arrangement, and but for magnetic metals and some other magnets set the film's thinning and inner displacements and each slab's far face, which DFT holds as they are. r²SCAN+rVV10 in our DFT code (PAW, 480 eV, dipole correction) relaxed up to 6 Å on each side of the interface, and the same atoms of each slab alone, for up to three pairs of endings. The values are those of the pair with the highest work of separation less the cost of its two cuts, which is the potential's less what the bare slabs gain in DFT.", "check_against_measurements": {"summary": "The works were compared with published values for 30 pairs. The 6 pairs of solid elements, whose values rest on estimated surface energies, were 0.27 J/m² off (root mean square), but the 24 of a metal on a carbide, nitride or boride, mostly measured as liquid drops and then raised by 28% (the median by which the solid metals' calculated surface energies exceed their liquids' measured surface tensions), were 1.3 J/m² too high on average, and their differences hardly beat predicting none (1.15 against 1.26 J/m²). The work functions of 41 faces, nearly all of elements, were 0.31 eV off, and 0.11 eV too low on average. Works between other compounds, and the distance, are unchecked. About a fifth of the library was added after this comparison: most of its magnets, ordered alloys and semimetals, every crystal of over 24 atoms, and those with Pr, Nd or a noble gas.", "properties": {"work of separation": {"bar": "missed, with an error in a change of 1.18 J/m², against a bar of 0.45 and 1.44 for predicting no change", "least_change_taken_as_resolved": "1.45 J/m²"}, "contact potential": {"bar": "missed, with an error in a change of 0.41 eV, against a bar of 0.30 and 0.82 for predicting no change", "least_change_taken_as_resolved": "0.45 eV"}}}, "warnings": ["Nothing tests how far the two crystals would react in time, or whether this interface could be grown. Other faces, endings or oxygen contents can give very different values."], "caution": "Some of these results are doubtful; see the notes after them.", "substrate": {"formula": "Hf", "space_group": "P6_3/mmc", "lattice_lengths_A": [3.183, 3.183, 5.022], "face": "(0001)", "cells_in_the_ending": 1, "outer_planes_before_relaxing": "Hf, Hf at 2.5 Å", "bare_work_function_eV": 4.62}, "film": {"formula": "NbSb2", "space_group": "C2/m", "lattice_lengths_A": [10.262, 3.658, 8.371], "face": "(10-1)", "cells_in_the_ending": 1, "outer_planes_before_relaxing": "Sb, Sb at 0.7 Å, Nb at 1.3 Å, Nb at 1.9 Å", "on_the_relaxed_bare_face": "each element's outermost atom lies at a depth of 0.0 Å for Sb and 1.3 Å for Nb", "note": "The lattice lengths are the unstrained crystal's, and the bare levels the strained film's.", "bare_work_function_eV": 4.86}, "fit": "3 cells of NbSb₂(10-1) on 12 of Hf(0001), with [101] along [1-210], in 105.3 Å² and 114 atoms; the film is strained by +1.1% and +0.5% in the plane and −0.1% along its normal", "values": {"work_of_separation_J_per_m2": 2.46, "shortest_distance_across_A": 2.69, "contact_potential_eV": 0.24}, "standard_errors": {}, "definitions": {"work_of_separation_J_per_m2": "The energy to part the interface into two relaxed slabs, with the film still strained.", "shortest_distance_across_A": "The shortest distance between an atom of the substrate and one of the film.", "contact_potential_eV": "The film's work function less the substrate's, on the bare faces that join."}, "search": ["the learned potential PET-MAD, with D3's dispersion, relaxed 32 placings, and has a work of separation of 2.74 J/m² for this one", "Hf ends, before relaxing and in one cell of its face, in Hf, Hf at 2.5 Å", "NbSb₂ ends, before relaxing and in one cell of its face, in Sb, Sb at 0.7 Å, Nb at 1.3 Å, Nb at 1.9 Å"], "other_endings": [], "bonding": "shortest distance across 2.69 Å (Sb–Hf, the film's atom first); contacts within 1.17 times their covalent radii and 0.7 Å of both atoms' shortest: Sb–Hf 14.2 per nm² at 2.69–3.09 Å, Nb–Hf 3.8 per nm² at 3.26–3.61 Å", "structure": {"cell_A": [[-4.774, -8.269, 0.0], [9.548, -5.513, 0.0], [0.0, 0.0, 36.0]], "symbols": "Hf Hf Hf Hf Hf Hf Hf Hf Hf Hf Hf Hf Hf Hf Hf Hf Hf Hf Hf Hf Hf Hf Hf Hf Hf Hf Hf Hf Hf Hf Hf Hf Hf Hf Hf Hf Hf Hf Hf Hf Hf Hf Hf Hf Hf Hf Hf Hf Hf Hf Hf Hf Hf Hf Hf Hf Hf Hf Hf Hf Sb Sb Nb Nb Sb Sb Sb Sb Nb Nb Sb Sb Sb Sb Nb Nb Sb Sb Sb Sb Nb Nb Sb Sb Sb Sb Nb Nb Sb Sb Sb Sb Nb Nb Sb Sb Sb Sb Nb Nb Sb Sb Sb Sb Nb Nb Sb Sb Sb Sb Nb Nb Sb Sb", "substrate_atoms": 60, "positions_from_the_learned_potential_A": [[-0.0, -7.35, 6.58], [-1.59, -6.43, 9.0], [0.0, -7.35, 11.56], [-1.63, -6.36, 14.04], [0.1, -7.19, 16.24], [-1.59, -4.59, 6.58], [6.36, -9.19, 9.0], [-1.59, -4.59, 11.56], [6.38, -9.15, 14.11], [-1.63, -4.6, 16.68], [4.77, -10.11, 6.58], [3.18, -9.19, 9.0], [4.77, -10.11, 11.56], [3.12, -9.17, 14.09], [4.76, -10.1, 16.48], [3.18, -7.35, 6.58], [1.59, -6.43, 9.0], [3.18, -7.35, 11.56], [1.68, -6.43, 13.96], [3.21, -7.38, 16.7], [1.59, -4.59, 6.58], [-0.0, -3.68, 9.0], [1.59, -4.59, 11.56], [-0.03, -3.69, 14.11], [1.58, -4.67, 16.43], [-0.0, -1.84, 6.58], [7.96, -6.43, 9.0], [0.0, -1.84, 11.56], [7.98, -6.4, 14.2], [0.04, -1.85, 16.62], [6.36, -7.35, 6.58], [4.77, -6.43, 9.0], [6.37, -7.35, 11.56], [4.78, -6.45, 14.14], [6.38, -7.33, 16.66], [4.77, -4.59, 6.58], [3.18, -3.68, 9.0], [4.77, -4.59, 11.56], [3.24, -3.65, 14.12], [4.75, -4.59, 16.62], [3.18, -1.84, 6.58], [1.59, -0.92, 9.0], [-1.59, -10.11, 11.56], [1.61, -1.0, 14.1], [3.1, -2.0, 16.84], [-3.19, -7.35, 6.58], [4.77, -11.95, 9.0], [-3.18, -7.35, 11.56], [4.77, -11.98, 14.13], [-3.07, -7.53, 16.47], [7.95, -4.59, 6.58], [6.36, -3.68, 9.0], [3.18, -12.86, 11.56], [6.41, -3.72, 14.16], [3.22, -12.8, 16.78], [1.59, -10.11, 6.58], [-0.0, -9.19, 9.0], [1.59, -10.11, 11.56], [-0.09, -9.22, 14.05], [1.36, -10.06, 16.48], [-1.42, -9.8, 29.42], [1.46, -4.81, 28.93], [0.84, -2.2, 28.0], [0.78, -9.66, 27.49], [0.31, -6.8, 27.18], [3.08, -2.0, 26.18], [0.11, -3.48, 25.56], [-1.85, -6.87, 24.86], [0.79, -5.97, 24.29], [2.34, -3.28, 23.65], [-2.99, -8.78, 23.15], [-0.16, -3.98, 22.32], [0.08, -7.22, 21.74], [2.89, -2.34, 20.98], [-2.51, -7.85, 20.53], [2.14, -7.0, 19.68], [1.83, -4.15, 19.14], [-0.48, -8.15, 18.7], [1.77, -11.64, 29.42], [4.65, -6.64, 28.93], [4.03, -4.04, 28.0], [3.96, -11.5, 27.49], [3.5, -8.64, 27.18], [6.26, -3.84, 26.18], [3.29, -5.32, 25.56], [1.34, -8.71, 24.86], [3.98, -7.81, 24.29], [5.52, -5.14, 23.62], [0.25, -10.65, 23.16], [3.0, -5.8, 22.32], [3.28, -8.98, 21.75], [6.06, -4.27, 20.86], [0.8, -9.76, 20.53], [5.45, -8.88, 19.75], [4.87, -6.25, 19.02], [2.94, -9.69, 18.72], [4.95, -13.47, 29.42], [7.83, -8.48, 28.93], [7.21, -5.87, 28.0], [-2.4, -7.82, 27.49], [6.68, -10.48, 27.18], [9.45, -5.68, 26.18], [6.47, -7.15, 25.56], [4.52, -10.55, 24.86], [7.16, -9.65, 24.29], [8.7, -6.97, 23.61], [3.41, -12.48, 23.13], [6.19, -7.64, 22.33], [-3.06, -5.32, 21.76], [9.18, -6.09, 20.84], [3.96, -11.54, 20.54], [-0.76, -5.32, 19.7], [8.04, -8.12, 19.0], [6.1, -11.43, 18.71]], "relaxed_positions_A": [[-0.0, -7.35, 6.58], [-1.59, -6.43, 9.0], [0.0, -7.35, 11.56], [-1.63, -6.35, 14.03], [0.14, -7.17, 16.22], [-1.59, -4.59, 6.58], [6.36, -9.19, 9.0], [-1.59, -4.59, 11.56], [6.38, -9.15, 14.09], [-1.63, -4.6, 16.63], [4.77, -10.11, 6.58], [3.18, -9.19, 9.0], [4.77, -10.11, 11.56], [3.15, -9.14, 14.05], [4.75, -10.12, 16.41], [3.18, -7.35, 6.58], [1.59, -6.43, 9.0], [3.18, -7.35, 11.56], [1.72, -6.41, 13.96], [3.23, -7.4, 16.62], [1.59, -4.59, 6.58], [-0.0, -3.68, 9.0], [1.59, -4.59, 11.56], [-0.04, -3.69, 14.11], [1.63, -4.63, 16.38], [-0.0, -1.84, 6.58], [7.96, -6.43, 9.0], [0.0, -1.84, 11.56], [8.02, -6.42, 14.19], [0.07, -1.87, 16.63], [6.36, -7.35, 6.58], [4.77, -6.43, 9.0], [6.37, -7.35, 11.56], [4.8, -6.43, 14.14], [6.4, -7.34, 16.6], [4.77, -4.59, 6.58], [3.18, -3.68, 9.0], [4.77, -4.59, 11.56], [3.3, -3.65, 14.12], [4.8, -4.58, 16.62], [3.18, -1.84, 6.58], [1.59, -0.92, 9.0], [-1.59, -10.11, 11.56], [1.61, -1.06, 14.08], [3.18, -1.91, 16.7], [-3.19, -7.35, 6.58], [4.77, -11.95, 9.0], [-3.18, -7.35, 11.56], [4.74, -11.99, 14.09], [-3.1, -7.52, 16.37], [7.95, -4.59, 6.58], [6.36, -3.68, 9.0], [3.18, -12.86, 11.56], [6.44, -3.76, 14.14], [3.25, -12.86, 16.73], [1.59, -10.11, 6.58], [-0.0, -9.19, 9.0], [1.59, -10.11, 11.56], [-0.12, -9.2, 14.04], [1.43, -10.06, 16.36], [-1.42, -9.79, 29.43], [1.46, -4.8, 28.94], [0.84, -2.19, 28.01], [0.78, -9.65, 27.5], [0.32, -6.79, 27.19], [3.08, -1.99, 26.19], [0.11, -3.47, 25.57], [-1.84, -6.86, 24.87], [0.79, -5.96, 24.3], [2.34, -3.28, 23.65], [-2.99, -8.79, 23.13], [-0.17, -3.99, 22.34], [0.06, -7.23, 21.73], [2.85, -2.39, 20.95], [-2.51, -7.89, 20.5], [2.16, -7.04, 19.68], [1.78, -4.2, 19.1], [-0.48, -8.1, 18.67], [1.77, -11.63, 29.43], [4.65, -6.63, 28.94], [4.03, -4.03, 28.01], [3.97, -11.49, 27.5], [3.5, -8.63, 27.19], [6.26, -3.83, 26.19], [3.29, -5.31, 25.57], [1.34, -8.7, 24.87], [3.98, -7.8, 24.3], [5.52, -5.14, 23.61], [0.24, -10.65, 23.12], [2.99, -5.81, 22.33], [3.26, -9.0, 21.73], [6.07, -4.3, 20.82], [0.78, -9.78, 20.48], [5.46, -8.91, 19.72], [4.87, -6.29, 18.99], [2.93, -9.66, 18.67], [4.95, -13.46, 29.43], [7.83, -8.47, 28.94], [7.21, -5.87, 28.01], [-2.4, -7.82, 27.5], [6.68, -10.47, 27.19], [9.45, -5.67, 26.19], [6.47, -7.14, 25.57], [4.52, -10.54, 24.87], [7.16, -9.64, 24.3], [8.69, -6.97, 23.61], [3.4, -12.47, 23.1], [6.17, -7.67, 22.34], [-3.08, -5.34, 21.74], [9.14, -6.08, 20.82], [3.96, -11.52, 20.51], [-0.82, -5.32, 19.71], [8.03, -8.13, 18.99], [6.09, -11.47, 18.65]], "largest_force_eV_per_A": 0.042}, "notes_on_the_results": {"warnings": ["NbSb₂ has few states at its Fermi level, which its faces, strain or doping can therefore move, and it's calculated without spin–orbit coupling."]}, "run_times": ["structure search with the learned potential PET-MAD and D3 (114 atoms): 164 s on 16 vCPUs (AMD EPYC).", "r²SCAN+rVV10 relaxation of a slab in our DFT code, 2 runs (54 to 114 atoms): 70 to 326 s each on 16 vCPUs (AMD EPYC).", "r²SCAN+rVV10 single point of a slab in our DFT code (114 atoms): 435 s on 60 vCPUs (AMD EPYC).", "r²SCAN+rVV10 relaxation of a slab in our DFT code (60 atoms): 222 s on 16 vCPUs (AMD EPYC).", "r²SCAN+rVV10 single point of a slab in our DFT code, 2 runs (54 to 60 atoms): 87 to 471 s each on 16 vCPUs (AMD EPYC)."]}